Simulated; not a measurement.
{"formula": "FeCl2", "space_group": "C2/m", "property": "effective masses", "method": {"name": "r²SCAN+U+rVV10 without spin–orbit coupling or phonons, as the bare bands' conductivity masses, averaged over each edge's carriers at 300 K", "program": "The DFT code and BoltzTraP2 26.3.1"}, "notes": ["The layers lie in the ab plane.", "A carrier's mass is the harmonic mean over directions.", "The distance to the next band is the least at one k-point, among the states within 0.1 eV of the edge.", "The moments are held in their order, which a real crystal may have lost at 300 K. Another order, even of nearly the same energy, can halve or double a heavy mass.", "Values are capped at 50 mₑ. A heavier mass is only rough, and the interpolation's noise can make it far too light.", "These masses can depend strongly on the U, and with the same U two codes differed by a quarter in one of our tests. Real carriers in such a crystal may hop as small polarons, which are left out.", "The remaining notes are on the crystal's structure and ground state.", "In our tests on five chlorides and bromides, the gap in r²SCAN with a U was up to 1.5 eV too narrow.", "r²SCAN+U+rVV10 can choose the wrong magnetic order, or give one to a crystal that really has none.", "With a U, an order of the d orbitals can distort a crystal far more than it really does."], "caution": "Some of these results are doubtful; see the notes after them.", "structure": {"cell": {"a": 6.283, "b": 3.543, "c": 6.211, "beta": 110.33}, "sites": [["Fe", "2a", 0, 0, 0], ["Cl", "4i", 0.2529, 0, 0.7629]], "relaxed_in": "r²SCAN+U+rVV10 (U = 2.5 eV on Fe)", "starting_structure": "a calculated one from the Materials Project"}, "values": {"electron_mass_mₑ": 2.2, "electron_masses_by_direction_mₑ": {"along b": 0.85, "along a": 6.0, "normal to the ab plane": "over 50"}, "electron_mass_within_layers_mₑ": 1.5, "electron_density_of_states_mass_mₑ": 3.8, "effective_density_of_conduction_states_at_300_K_per_cm3": 1.9e+20, "distance_to_the_next_conduction_band_of_its_spin_eV": 0.93, "hole_mass_mₑ": 7.5, "hole_masses_by_direction_mₑ": {"along a": 2.9, "along b": 18, "normal to the ab plane": "over 50"}, "hole_mass_within_layers_mₑ": 5.0, "hole_density_of_states_mass_mₑ": 13, "effective_density_of_valence_states_at_300_K_per_cm3": 1.2e+21, "distance_to_the_next_valence_band_of_its_spin_eV": 0.57}, "ground_state": {"method": "r²SCAN+U+rVV10", "program": "dft", "energy_above_hull_meV_per_atom": 0, "magnetic_order": "antiferromagnetic"}, "notes_on_the_results": {"notes": ["Electrons: 0.85 mₑ along b, 6.00 along a and 1400 normal to the ab plane, with a harmonic mean of 2.24. Within the layers the mass runs from 0.85 mₑ along b to 6.00 along a, with a harmonic mean of 1.49. Their density-of-states mass, with all bands and valleys, is 3.82 mₑ. At the edge's own wavevector, the next band of its spin lies 1.07 eV higher. Among the states within 0.1 eV of the edge, that vertical distance falls to about 0.93 eV.", "Holes: 2.91 mₑ along a, 18.0 along b and 2000 normal to the ab plane, with a harmonic mean of 7.50. Within the layers the mass runs from 2.91 mₑ along a to 18.0 along b, with a harmonic mean of 5.01. Their density-of-states mass, with all bands and valleys, is 13.0 mₑ. At the edge's own wavevector, the next band of its spin lies 0.95 eV lower. Among the states within 0.1 eV of the edge, that vertical distance falls to about 0.57 eV.", "The magnetic cell is twice as large as the crystal's primitive cell. That folds the bands, so the next band can be the same one, brought from another wavevector.", "The remaining notes are on the crystal's structure and ground state.", "The crystal's relaxation began in space group R-3m with 3 atoms in the primitive cell, and didn't keep that symmetry.", "Learned potentials relaxed some other structures of this formula and put them higher, and DFT didn't calculate them, so one may still be lower."], "on_the_method": {"known_error": "We have no test on magnets or on bands as narrow as its holes', whose masses depend strongly on the functional and the U, and whose real carriers often hop as small polarons."}}, "run_times": {"this_property": ["r²SCAN+U+rVV10 single point with band energies, 6 runs (6 atoms, 324 k-points, spin-polarised): from 5 s (bands at 1 k-point) to 16 s (bands at 320 k-points) on 16 vCPUs (AMD EPYC), summing to 70 s.", "BoltzTraP2, band interpolation and Boltzmann transport (6 atoms, 4 bands, 607 irreducible k-points): 8 s on 4 vCPUs (AMD EPYC).", "Together these used 19 vCPU-minutes."]}}